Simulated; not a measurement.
{"formula": "ScAm2TaO6", "space_group": "P2_1/c", "property": "relaxed structure and formation energy", "method": {"name": "r²SCAN", "program": "dft", "known_error": "On compounds of Pa to Cm in our tests, with or without rVV10, it missed over 50 measured formation enthalpies by 0.07 to 0.08 eV per atom and 147 volumes by 2.2% on average."}, "notes": ["DFT took every step of the relaxation. No distortion of lower symmetry was looked for, except any that an order of spins or orbitals brings, so the crystal may be unstable against one.", "The values with spin–orbit coupling rest on a further run, with no atom moved and the spins started along c. All the others leave it out. With Pa to Cm we haven't tested the coupling's effect on the formation energy against measurement, and it can differ much between functionals and between programs.", "The hull is built from a list of measured and predicted phases of these elements, in the same method. Most of those were relaxed by a learned potential and then loosely by DFT, which in a few left the potential's cell as it was.", "In our tests the cohesive energies of 22 transition metals missed by 0.4 eV per atom on average, and a compound carries its elements' errors in proportion.", "In our tests the cohesive energies of Th to Cm missed by up to 1 eV per atom.", "The density takes Am's mass number as 243.", "A label such as O1 counts that element's sites, in the structure's order.", "Rough estimates, from structures that learned potentials relaxed, put some other structures of this formula higher, and DFT didn't calculate them.", "Nearly all the compounds of Am from which the hull is built are copies of like elements' compounds, so a missing competing phase is likelier than usual.", "A partly filled 5f shell has several states in r²SCAN, and a calculation can end in one that is up to 0.1 eV per atom above the lowest, with another gap and another ranking of the magnetic orders. In our tests against measurement, r²SCAN bound trivalent americium too weakly, by about 0.8 eV for each Am atom, and tetravalent by 0.4. So it can make americium divalent where it really isn't.", "The moments on americium are the spins alone, without the orbital moment. In trivalent americium, the usual kind, the orbital moment cancels the spin, so americium may really have no moment.", "Americium has no stable isotope, so this crystal is radioactive.", "With spin–orbit coupling a gap in r²SCAN is usually too narrow, so it needn't be nearer the real one than the gap without.", "r²SCAN can choose the wrong magnetic order, or give one to a crystal that really has none."], "structure": {"cell": {"a": 5.676, "b": 5.73, "c": 9.826, "beta": 125.2}, "sites": [["Sc", "2a", 0, 0, 0], ["Am", "4e", 0.2613, 0.0387, 0.7497], ["Ta", "2d", 0.5, 0, 0.5], ["O", "4e", 0.178, 0.016, 0.2568], ["O", "4e", 0.2668, 0.7136, 0.0411], ["O", "4e", 0.3318, 0.2258, 0.0437]], "relaxed_in": "r²SCAN", "before_relaxation": {"source": "a guess, made by putting other elements into another crystal's structure, with its cell estimated from like compounds, by learned potentials and a fit to DFT's volumes", "space_group": "P2_1/c", "cell": {"a": 5.669, "b": 5.71, "c": 9.829, "beta": 125.19}, "sites": [["Sc", "2a", 0, 0, 0], ["Am", "4e", 0.2578, 0.034, 0.7495], ["Ta", "2d", 0.5, 0, 0.5], ["O", "4e", 0.181, 0.0166, 0.257], ["O", "4e", 0.2636, 0.711, 0.04], ["O", "4e", 0.3319, 0.2234, 0.0413]]}}, "values": {"formation_energy_eV_per_atom": -3.344, "energy_above_hull_meV_per_atom": 0, "cohesive_energy_eV_per_atom": 6.7, "band_gap_eV": 0.35, "gap_is_direct": false, "least_direct_gap_eV": 0.44, "density_g_per_cm3": 10.28, "volume_Å3_per_atom": 13.06, "magnetic_order": "antiferromagnetic", "kind_of_order_is_decided_in_this_method": true, "net_moment_μB_per_formula_unit": 0.0, "formation_energy_with_spin_orbit_eV_per_atom": -3.317, "band_gap_with_spin_orbit_eV": 0.0, "dimensions_of_bonding": 3, "is_polar": false, "nearest_neighbours_Å": {"Ta–O": 2.01, "Sc–O": 2.11, "Am–O": 2.48}, "neighbours": {"Sc": "6 O at 2.11 Å [ScO₆ octahedron]", "Am": "10 O at 2.48 to 3.23 Å [2 more O at 3.40 to 3.42 Å]", "Ta": "6 O at 2.01 Å [TaO₆ octahedron]", "O1": "1 Ta at 2.01 Å, 1 Sc at 2.11 Å (Ta–O–Sc 154°) and 4 Am (2 at 2.48 to 2.60 and 2 at 3.22 to 3.23 Å)", "O2": "1 Ta at 2.01 Å, 1 Sc at 2.11 Å (Ta–O–Sc 157°) and 3 Am (1 at 2.52, 1 at 2.66 and 1 at 2.88 Å)", "O3": "1 Ta at 2.01 Å, 1 Sc at 2.11 Å (Ta–O–Sc 156°) and 3 Am (1 at 2.52, 1 at 2.65 and 1 at 2.88 Å)"}, "shortest_distances_of_other_pairs_Å": {"Sc–Am": 3.32, "Am–Ta": 3.32, "Am–Am": 3.94}, "lowest_mixture_of_other_formulas": [{"formula": "Am3TaO7", "space_group": "Cmcm", "share_of_atoms": 0.55, "formation_energy_eV_per_atom": -3.294, "structure_is_by_analogy": true}, {"formula": "Sc2O3", "space_group": "Ia-3", "share_of_atoms": 0.25, "formation_energy_eV_per_atom": -3.857, "structure_is_from": "the Materials Project"}, {"formula": "Am3TaO6", "space_group": "P2_1/c", "share_of_atoms": 0.167, "formation_energy_eV_per_atom": -3.147, "structure_is_by_analogy": true}, {"formula": "Ta", "space_group": "P-42_1m", "share_of_atoms": 0.033, "formation_energy_eV_per_atom": -0.01, "lies_below_the_elements_reference": true, "structure_is_from": "the Materials Project"}], "energy_above_that_mixture_meV_per_atom": -43}, "notes_on_the_results": {"notes": ["Through its 6 O, Sc shares faces with 4 Am, edges with 4 Am, and corners with 6 Ta. Through its 10 O, Am shares faces with 2 Sc, 2 Am and 2 Ta, edges with 2 Sc, 4 Am and 2 Ta, and corners with 8 Am. Through its 6 O, Ta shares faces with 4 Am, edges with 4 Am, and corners with 6 Sc.", "The formation energy is relative to hcp Sc (ferromagnetic in r²SCAN, unlike the real metal; the moments lower that metal by about 40 meV per Sc atom), distorted double hcp Am (antiferromagnetic in r²SCAN, unlike the real metal), bcc Ta and O₂ molecules.", "The relaxed crystal is itself among the listed phases, one built by analogy with a form of Sr₂ScTaO₆.", "The band gap is indirect, from a point near k = (0, 0.5, 0.42) to Γ. The least direct gap lies at Γ. r²SCAN puts the filled 5f levels of americium too high and the empty ones too low, so the real gap may be much wider than r²SCAN's, as it was by 1.5 to 2 eV in our tests of three dioxides. Here k is in the reciprocal axes of the conventional cell.", "With spin–orbit coupling any gap is at most 0.02 eV."]}, "run_times": {"relaxation_and_ground_state": ["r²SCAN single point (20 atoms, 36 k-points, spin-polarised): 52 s on 4 vCPUs (Intel Xeon).", "r²SCAN single point, 19 runs (spin-polarised): from 17 s (20 atoms, 72 k-points, light settings) to 89 s (20 atoms, 150 k-points) on 16 vCPUs, summing to 12 min.", "r²SCAN relaxation (20 atoms, 72 k-points, spin-polarised, 7 steps): 1.8 min on 16 vCPUs (Intel Xeon).", "r²SCAN single point with band energies, 4 runs (20 atoms, spin-polarised): from 31 s (48 k-points, bands at 14 k-points) to 2.0 min (150 k-points, bands at 161 k-points) on 16 vCPUs, summing to 5.2 min.", "r²SCAN+SOC single point with band energies (20 atoms, 48 k-points, bands at 14 k-points): 7.4 min on 16 vCPUs (Intel Xeon).", "Together these used 7.0 vCPU-hours."]}}